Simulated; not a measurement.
{"formula": "C10H18N2O2", "space_group": "P-1", "property": "Bader charges", "method": {"name": "r²SCAN+rVV10, with Bader's analysis of the density", "program": "our DFT code", "known_error": "In our tests on over 100 crystals, our DFT code's and VASP's mean charges of an element differed by 0.01 e in the median, and by about 0.3 e at most, in perchlorates, where our DFT code's match a calculation with all the electrons."}, "notes": ["Sites are numbered by element in the order of the structure's list, and are given only where an element's atoms differ by 0.05 e or more.", "A Bader charge is not an oxidation state: in a salt it's usually smaller, and in an alloy it also counts how the atoms share the space.", "Our own script averages the atoms' charges, and gives any maximum of the density on a bond between two like atoms of a non-metal or metalloid to those atoms.", "The remaining notes are on the crystal's structure and ground state.", "In a crystal of molecules, the gap in r²SCAN+rVV10 was typically 35 to 45% narrower than by G₀W₀ in our tests."], "values": {"mean_charges_e": {"C": 0.14, "H": 0.09, "O": -0.79, "N": -0.73}, "charges_of_unlike_sites_e": {"C1": 0.67, "C2": 0.0, "C3": -0.03, "C4": 0.08, "C5": 0.66, "C6": -0.03, "C7": 0.1, "C8": 0.0, "C9": 0.0, "C10": -0.03, "H1": 0.01, "H2": 0.04, "H3": 0.02, "H4": 0.04, "H5": 0.02, "H6": 0.05, "H7": 0.62, "H8": 0.02, "H9": 0.0, "H10": 0.03, "H11": 0.02, "H12": 0.02, "H13": 0.05, "H14": 0.0, "H15": 0.01, "H16": 0.62, "H17": 0.01, "H18": 0.04}, "mean_basin_volumes_Å3": {"C": 8.1, "H": 6.4, "O": 16.5, "N": 13.5}}, "structure": {"cell": {"a": 7.019, "b": 7.182, "c": 11.379, "alpha": 88.26, "beta": 73.13, "gamma": 83.1}, "sites": [["C", "2i", 0.0608, 0.2704, 0.1873], ["C", "2i", 0.0575, 0.9405, 0.3387], ["C", "2i", 0.0651, 0.6163, 0.5977], ["C", "2i", 0.1147, 0.729, 0.6967], ["C", "2i", 0.1299, 0.9286, 0.648], ["C", "2i", 0.1328, 0.8674, 0.1144], ["C", "2i", 0.2122, 0.9452, 0.2123], ["C", "2i", 0.2513, 0.1505, 0.1843], ["C", "2i", 0.3098, 0.6345, 0.7163], ["C", "2i", 0.4053, 0.8274, 0.2174], ["H", "2i", 0.0095, 0.0551, 0.8889], ["H", "2i", 0.0189, 0.7986, 0.3604], ["H", "2i", 0.0464, 0.4732, 0.6299], ["H", "2i", 0.0703, 0.3216, 0.4238], ["H", "2i", 0.1087, 0.7206, 0.1327], ["H", "2i", 0.1271, 0.9802, 0.4077], ["H", "2i", 0.1495, 0.4672, 0.9442], ["H", "2i", 0.1898, 0.6111, 0.5136], ["H", "2i", 0.24, 0.8747, 0.0233], ["H", "2i", 0.2936, 0.4889, 0.7432], ["H", "2i", 0.3133, 0.1998, 0.2543], ["H", "2i", 0.3508, 0.7054, 0.7873], ["H", "2i", 0.3614, 0.1618, 0.0952], ["H", "2i", 0.3784, 0.6814, 0.2385], ["H", "2i", 0.4316, 0.6331, 0.6311], ["H", "2i", 0.4496, 0.138, 0.4825], ["H", "2i", 0.4633, 0.8796, 0.288], ["H", "2i", 0.4786, 0.1724, 0.8706], ["O", "2i", 0.2026, 0.3779, -0.0016], ["O", "2i", 0.307, 0.1451, 0.5324], ["N", "2i", 0.0345, 0.3758, 0.0996], ["N", "2i", 0.304, 0.9668, 0.5862]], "relaxed_in": "r²SCAN+rVV10", "starting_structure": "a measured one from the Crystallography Open Database"}, "ground_state": {"method": "r²SCAN+rVV10", "program": "our DFT code", "energy_above_hull_meV_per_atom": 214, "magnetic_order": "none"}, "notes_on_the_results": {"notes": ["The basins leave out 6% of the cell, where the density is under 0.001 electrons per bohr³."]}, "run_times": {"this_property": ["Our DFT code, r²SCAN+rVV10 single point with Bader charges (64 atoms, 90 k-points): 37 s on 16 vCPUs (AMD EPYC)."]}}